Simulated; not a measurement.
{"formula": "BaAg5Cd", "space_group": "I-4m2", "property": "optical response and colour of a metal", "method": {"name": "r²SCAN", "program": "dft", "known_error": "In our tests on 21 metals, its reflectance near 633 nm missed the measured one by 4 percentage points in the median, but by 19 to 28 in copper, TiN and AuAl₂, and in an earlier test by 38 in VN."}, "notes": ["The spectrum is that of independent particles, without local fields or spin–orbit coupling. The free electrons' damping isn't calculated, but taken as 0.1 eV. The transitions between bands are smeared by 0.1 eV, and their lifetimes, which would smooth peaks and dips, are left out.", "A reflectance is a flat surface's at normal incidence, and the colour is that of its mirror reflection in daylight. They and ε are means over polarisations. The film is free-standing and has that mean ε, and the sunlight is AM1.5G. The sphere is far smaller than the wavelength, and a value for a range is a mean over photon energy.", "r²SCAN puts the filled d bands of Ag too high, so any transitions from them begin too low, in a true metal by some tenths of an eV.", "The lowest plasmon is taken as the first energy at which ε₁ rises through zero with an ε₂ under 2, or under 5 if that zero is sharp. The strongest peak of energy loss can lie far higher."], "caution": "The crystal's structure or ground state is in some doubt; see the notes after the results.", "values": {"unscreened_plasma_energy_of_free_electrons_eV": 4.8, "least_unscreened_plasma_energy_over_polarisations_eV": 4.03, "polarisation_of_plasmon_and_onset": "across c", "lowest_plasmon_eV": 7.27, "interband_onset_eV": null, "reflectance_percent": {"450 nm": 59, "550 nm": 74, "633 nm": 77, "650 nm": 77}, "permittivity_at_633_nm": {"ε1": -16, "ε2": 11}, "interband_ε2": {"0.5 eV": 56, "0.75 eV": 40, "1 eV": 34, "1.25 eV": 29, "1.5 eV": 31, "2 eV": 10, "3 eV": 4.4, "5 eV": 4.6}, "plasmonic_quality_−ε1/ε2_at_633_nm": 1.4, "colour_CIELAB": {"L*": 89, "a*": -2, "b*": 11, "C*": 12}, "sunlight_absorbed_by_an_opaque_piece_percent": 29, "daylight_through_a_10_nm_film_percent": 40, "width_of_hyperbolic_range_eV": 0.0, "absorption_of_a_small_sphere_in_water_um2_per_um3": {"400 to 700 nm": 34, "700 to 1350 nm": 3.9}, "mean_interband_ε2_from_800_to_2500_nm": 36}, "structure": {"cell": {"a": 7.356, "c": 5.649}, "sites": [["Ba", "2a", 0, 0, 0], ["Ag", "2c", 0, 0.5, 0.25], ["Ag", "8g", 0.309, 0.309, 0], ["Cd", "2d", 0, 0.5, 0.75]], "relaxed_in": "r²SCAN", "starting_structure": "a calculated one, made by putting other elements into a structure from the Materials Project or the Crystallography Open Database and relaxing it with the learned potential PET-OMat"}, "ground_state": {"method": "r²SCAN", "program": "dft", "energy_above_hull_meV_per_atom": 25, "magnetic_order": "none"}, "notes_on_the_results": {"notes": ["The free electrons' plasma energy is 4.80 eV (5.1 across c and 4.0 along c). The plasmon is given for light polarised across c, where the crystal conducts best. That polarisation's ε₁ first rises through zero at 4.21 eV, but with an ε₂ of 4.6 that is too damped to count as a plasmon. With such a loss a zero counts only if its width is under a fifth of its energy, and this one's width is 3.31 eV. The lowest zero that is sharp, or has little loss, is the plasmon at 7.27 eV. By axis, the lowest plasmons are: 7.27 eV (a zero at 4.21 eV is too damped) across c and none under 8 eV (a zero at 7.14 eV is too damped) along c.", "For light polarised across c, the ε₂ of the transitions between bands is already over 1 at 0.3 eV, the lowest energy that is looked at, so no onset is given. A clear window, in which it stays under 1 just above the plasmon, is looked for only where the plasmon lies under 5 eV.", "Between 0.5 and 5 eV, a small sphere of it in water absorbs with its most prominent peak at 3.36 eV, where its cross-section for each volume is 77 μm² per μm³ and ε is −2.8 + 3.6i for the polarisation that absorbs most. The sphere's plasmon needs ε₁ near −3.5 and a small ε₂.", "From 4.22 eV to 4.39 eV, ε₁ is negative for one polarisation and positive for another, and that is the widest of several such stretches. But to count as hyperbolic it has to be larger in size than ε₂ in both, and no such range is 0.05 eV wide. Within that stretch it comes nearest at 4.32 eV, where ε is 0.17 + 5.0i across c and −0.77 + 4.1i along c.", "The remaining notes are on the crystal's structure and ground state.", "The crystal lies 25 meV per atom above another structure of this formula, one from Alexandria in space group Pnma."]}, "run_times": {"this_property": ["r²SCAN single point with independent-particle optics (7 atoms, 360 k-points, 113 bands, k·p interpolation between the k-points): 58 s on 4 vCPUs (Intel Xeon)."]}}